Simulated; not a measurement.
{"formula": "Ce3FeInS7", "space_group": "P6_3", "property": "relaxed structure and formation energy", "method": {"name": "r²SCAN", "program": "dft", "known_error": "On compounds other than oxides and halides in our tests, it missed measured formation enthalpies by 0.06 eV per atom and volumes by 1.6% on average."}, "notes": ["A learned potential took the relaxation's first steps, and DFT finished it. No distortion of lower symmetry was looked for, except any that an order of spins or orbitals brings, so the crystal may be unstable against one.", "The hull is built from a list of measured and predicted phases of these elements, in the same method. Most of those were relaxed by a learned potential and then loosely by DFT, which in a few left the potential's cell as it was.", "In our tests the cohesive energies of 22 transition metals missed by 0.4 eV per atom on average, and a compound carries its elements' errors in proportion.", "A label such as S1 counts that element's sites, in the structure's order.", "Our list of phases has no other structure of this formula, so none was compared.", "r²SCAN leaves the 4f electron of trivalent Ce at the Fermi level, which can make an insulator a metal. A partly filled 4f shell has several states in r²SCAN, and a calculation can end in one that is up to 0.1 eV per atom above the lowest.", "Beside the open 4f shell of trivalent Ce, Eu or Yb, the gap in r²SCAN usually opens at the 4f levels, and was 4 to 8 times too narrow in our tests on five oxides.", "r²SCAN can choose the wrong magnetic order, or give one to a crystal that really has none.", "The moment on Ce is the spin alone, without the orbital moment, which opposes the spin and is usually larger."], "caution": "Some of these results are doubtful; see the notes after them.", "values": {"formation_energy_eV_per_atom": -1.754, "energy_above_hull_meV_per_atom": 20, "cohesive_energy_eV_per_atom": 5.06, "band_gap_eV": 0.44, "gap_is_direct": true, "least_direct_gap_eV": 0.44, "density_g_per_cm3": 4.88, "volume_Å3_per_atom": 23.11, "magnetic_order": "ferrimagnetic", "kind_of_order_is_decided_in_this_method": false, "net_moment_μB_per_formula_unit": 2.0, "dimensions_of_bonding": 3, "is_polar": true, "nearest_neighbours_Å": {"In–S": 2.41, "Fe–S": 2.51, "Ce–S": 2.85}, "neighbours": {"Ce": "7 S at 2.85 to 3.07 Å [1 more S at 3.89 Å]", "Fe": "6 S (3 at 2.51 and 3 at 2.60 Å) [FeS₆ octahedron, angles 84 to 94°]", "In": "4 S (1 at 2.41 and 3 at 2.46 Å) [InS₄ tetrahedron, angles 102 to 116°]", "S1": "1 In at 2.41 Å and 3 Ce at 2.85 Å", "S2": "1 In at 2.46 Å and 3 Ce (1 at 2.89, 1 at 2.96 and 1 at 3.07 Å)", "S3": "2 Fe at 2.51 and 2.60 Å (77° apart) and 3 Ce (1 at 2.86, 1 at 2.94 and 1 at 2.95 Å)"}, "shortest_distances_of_other_pairs_Å": {"Fe–Fe": 3.17, "Ce–Fe": 3.47, "Ce–In": 3.75}, "lowest_mixture_of_other_formulas": [{"formula": "Ce3InS6", "space_group": "P2_12_12", "share_of_atoms": 0.833, "formation_energy_eV_per_atom": -2.019, "structure_is_by_analogy": true}, {"formula": "FeS", "space_group": "P4/nmm", "share_of_atoms": 0.167, "formation_energy_eV_per_atom": -0.55, "structure_is_from": "the Materials Project"}], "energy_above_that_mixture_meV_per_atom": 20}, "measured": ["Measured at 173 K: a = 10.028 Å and c = 6.272 Å (Rudyk et al., Journal of Solid State Chemistry, 2013; COD 1562500). The relaxed volume is 1.5% larger. In the measured cell, the relaxed fractional coordinates put every atom within 0.07 Å of its measured place.", "Measured: volume 22.76 Å³/atom (173 K, diffraction)."], "structure": {"cell": {"a": 10.053, "c": 6.337}, "sites": [["Ce", "6c", 0.1499, 0.3733, 0], ["Fe", "2a", 0, 0, 0.3177], ["In", "2b", "1/3", "2/3", 0.4296], ["S", "2b", "1/3", "2/3", 0.8092], ["S", "6c", 0.081, 0.5671, 0.2602], ["S", "6c", 0.0962, 0.2287, 0.5794]], "relaxed_in": "r²SCAN", "before_relaxation": {"source": "a measured one from the Crystallography Open Database", "space_group": "P6_3", "cell": {"a": 10.028, "c": 6.272}, "sites": [["Ce", "6c", 0.1513, 0.3742, 0], ["Fe", "2a", 0, 0, 0.3068], ["In", "2b", "1/3", "2/3", 0.428], ["S", "2b", "1/3", "2/3", 0.8075], ["S", "6c", 0.0807, 0.5657, 0.2611], ["S", "6c", 0.0972, 0.2331, 0.5667]]}}, "notes_on_the_results": {"notes": ["One compound that might be among its lowest competing phases, Ce₃InS₆ (structure by analogy, space group Pnnm, with 40 atoms in its primitive cell), went uncalculated, so the energy above the hull may be too low.", "The formation energy is relative to fcc Ce, ferromagnetic bcc Fe, tetragonal In and orthorhombic S₈.", "The relaxed crystal is itself among the listed phases, and the Materials Project or the COD lists a sample in its space group.", "The magnetic order is undecided, since the runs disagree on how the lowest states rank.", "In its magnetic order, a distortion strains the crystal by up to 0.4% and shifts atoms by up to 0.04 Å, which is averaged out in the structure that is given. Before that averaging, half of Fe has 6 S at 2.48 to 2.63 Å and half has 6 S at 2.48 to 2.62 Å.", "The band gap is direct, at L. Both edges of the gap belong to the majority spin."]}, "run_times": {"relaxation_and_ground_state": ["The learned potential PET-OMat, first guess at the structure, which DFT may not use (24 atoms): 10 s on 4 vCPUs (AMD EPYC).", "r²SCAN single point (24 atoms, 36 k-points, spin-polarised): 28 min on 4 vCPUs (AMD EPYC).", "r²SCAN single point, 36 runs: from 59 s (24 atoms, 96 k-points, light settings) to 88 min (24 atoms, 96 k-points, spin-polarised, light settings) on 16 vCPUs, summing to 22 h.", "r²SCAN single point, 4 runs (spin-polarised, light settings): from 23 min (24 atoms, 96 k-points) to 68 min (48 atoms, 48 k-points) on 32 vCPUs (AMD EPYC), summing to 2.7 h.", "r²SCAN relaxation, with its SCF unconverged, 6 runs (24 atoms, spin-polarised): from 3.1 min (45 k-points) to 7.3 min (80 k-points) on 16 vCPUs (AMD EPYC), summing to 31 min.", "r²SCAN relaxation, 3 runs (24 atoms, spin-polarised): from 38 min (96 k-points, 8 steps) to 68 min (45 k-points, 13 steps) on 16 vCPUs (AMD EPYC), summing to 2.4 h.", "r²SCAN relaxation, 3 runs (24 atoms, spin-polarised): from 14 min (72 k-points, 2 steps) to 56 min (45 k-points, 10 steps) on 32 vCPUs (AMD EPYC), summing to 2.1 h.", "r²SCAN single point, with its SCF unconverged, 10 runs (spin-polarised, light settings): from 8.9 min to 42 min (both of those: 24 atoms, 96 k-points) on 16 vCPUs (AMD EPYC), summing to 2.8 h.", "r²SCAN single point with band energies, 2 runs (24 atoms, 80 k-points, spin-polarised): 69 min (bands at 55 k-points) and 75 min (bands at 172 k-points) on 16 vCPUs (AMD EPYC).", "Together these used 638 vCPU-hours."]}}